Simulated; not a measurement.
{"property": "core-level binding energies and their shifts (XPS)", "surface": "bare NiAl(110)", "species": "SiF4 (silicon tetrafluoride), adsorbed whole. Its Si is bonded to 1 Ni of the surface; 2 of its F are each bonded to 1 Al of the surface.", "structure_from": "r²SCAN+rVV10 in our DFT code relaxed it, after a search with a learned potential. It's the lowest structure found in which the adsorbate stays whole, and its reactions, which may lead lower, weren't searched for. In that functional it lies at -0.58 eV from the clean slab and the free adsorbate.", "series": ["Core levels after adsorption of the compounds SiX4 on bare NiAl(110), changing the ligands", "Core levels after adsorption of the compounds MF4 on bare NiAl(110), changing the central atom M", "Core levels after adsorption of SiF4 on bare silicides and aluminides, changing the compound"], "slab": "The slab was cut from the bulk crystal, with 4 atomic layers. The lowest 2 are held at the bulk's places. Here its cell has 32 Ni, 32 Al, Si and 4 F in all, on 0.92 nm², which makes 1.08 of the added species per nm².", "definition": "A binding energy is the energy that takes one electron out of that atom's core shell, with the other electrons relaxed and the nuclei held, as in the main line of an X-ray photoelectron spectrum (XPS). It counts from the Fermi level. For a shift from a gas, the clean face's work function is added. A shift is this line less the other, so that a positive one is a higher binding energy. Its initial-state part is the change in the depth of the shell's Kohn–Sham level without a hole, and its final-state part is the rest, which is negative where the hole is better screened. Satellites, multiplets and vibrations are left out.", "method": "Plane-wave PAW DFT in VASP 6.6.1, in r²SCAN, RPBE and PBEsol, all on that one structure, with a cutoff of 450 eV, real-space projectors, Gaussian smearing of 0.15 eV, a Γ-centred 3×3 mesh, and the Coulomb kernel cut off across the vacuum. The PAW files are Ni, Al_GW, Si_GW and F. Each energy is the difference of two self-consistent total energies, with and without the hole (ΔSCF). The hole is spherical and has no spin, and the rest of the core is frozen. The runs have no spin. The electron goes to the Fermi level. Our own classical correction, for a charge and its mirror image with the calculated dipole, takes out the repulsion of the hole's periodic images. Charges are Bader's, from critic2, and count the hole's own. They're only a rough guide to a shift, since a hole makes its atom's basin swell, and the border between two atoms of one element moves easily. So a species' gain of Bader electrons overstates what the hole draws from the slab, most of all where its atom is bonded to the surface. A bond here is a distance within about 0.4 Å of the sum of two covalent radii.", "scale": "The calculation gives only differences, so each functional is made to match one measured line of each element, which no shift depends on: Si 2p3/2 at 107.1 eV in SiH4 gas (our estimate from the 107.3 eV that Ozaki et al., 2016 give for Si 2p, which we take for the doublet's centre); F 1s at 694.31 eV in HF gas (as given by Beach, 1985); Ni 2p3/2 at 852.8 eV from the Fermi level in NiAl (as given by Hsu et al., 1988); Al 2p3/2 at 72.7 eV from the Fermi level in aluminium (as given by Preobrajenski et al., 2021).", "known_errors": "Our lab check was on faces of metals, clean and with atoms or small molecules. r²SCAN missed 19 measured shifts of the substrate's own top atoms by 0.07 eV on average, or 20% of their mean size (RPBE by 0.06 eV and PBEsol by 0.06 eV), and by 0.1 at most, and had the right sign in 15 of the 15 of 0.2 eV or more. It missed 34 binding energies by 0.20 eV on average, or 0.05% (RPBE by 0.26 eV and PBEsol by 0.27 eV), and by 0.7 at most. In a change of those from one species or surface to another it missed by 0.29 eV, or 23% of the changes' mean size. That met our own marks. It had no case like this one, with such a species on this sort of substrate, so these values' errors may be larger. The scale of Al is set in a metallic crystal, and carries over to other materials less well. On such scales r²SCAN's binding energies of gases were off from measurements by -0.1 to +0.1 eV for Sn, -1.2 to -0.3 eV for Ti, -1.1 to -0.3 eV for Cr, +0.3 to +0.4 eV for Fe and +0.2 to +0.9 eV for Co (at most 0.3%), and no other element was tested. A distance between such a line and another element's has that error too, and shifts between like compounds should be surer. On the molecules by which we chose the PAW files, r²SCAN's shifts differed on average from those of all-electron PySCF, whose whole core relaxes, by 0.18 eV for Si (7%; 6 molecules; 0.11 eV in the final-state part alone), 0.03 eV for F (3%; 8 molecules; 0.01 eV in the final-state part alone), 0.08 eV for Ni (8%; 3 molecules; 0.23 eV in the final-state part alone) and 0.15 eV for Al (6%; 6 molecules; 0.09 eV in the final-state part alone). In tests on Al, Cu or Ru, a line moved by 0.02 eV on average and 0.07 at most with the holes twice as far apart, at the same coverage (6 holes, in PBEsol); by 0.01 eV on average and 0.02 at most with a finer k-mesh (6 holes, in PBEsol); by 0.04 eV on average and 0.14 at most with a cutoff of 600 eV and exact projectors (6 holes, in r²SCAN). At the top of a tall species the holes' distance moved one by 0.11 eV. No thicker slab of a metal was tested. No shift of a surface species from a free molecule was checked against measurements, and such a one also has the error of the face's vacuum level. The lines are for this coverage, and include the field of the species in the other cells. In three PBEsol tests outside metals, a quarter of the coverage moved a line by 0.14 to 0.37 eV, or 14 to 27% of the species' change to the vacuum level. A line also depends on its structure: bonds 0.02 Å shorter moved one molecule's Hf 4f by 0.22 eV.", "doubts_on_the_structure": ["It counts as whole, but has 2 Si–F bonds stretched by over 18%, and so has gone part of the way to a reaction."], "substrate": {"about": "Its own lines are of a hole in a supercell of 128 atoms of the bulk crystal, at the slab's calculated lattice. The scales' crystals have lattices of their own, so even a pure metal's line can differ a little from the one that sets its scale.", "binding_energy_eV": {"Ni 2p3/2": {"r²SCAN": 852.87, "RPBE": 852.87, "PBEsol": 852.87}, "Al 2p3/2": {"r²SCAN": 72.42, "RPBE": 72.48, "PBEsol": 72.46}}, "clean_face's_work_function_eV": {"r²SCAN": 4.83, "RPBE": 4.62, "PBEsol": 4.81}, "work_function_with_the_species_in_r²SCAN_eV": 5.59}, "lines": [{"line": "Si 2p3/2", "atom": "Si1", "which_is": "Si in SiF4, bonded to 4 F, and to Ni of the surface", "atoms_like_it_with_itself": 1, "bond_lengths_ang": {"F": [1.59, 1.59, 1.92, 1.93], "surface Ni": [2.2]}, "height_over_the_clean_face's_outermost_heavy_atom_ang": 2.0, "binding_energy_eV": {"r²SCAN": 102.09, "RPBE": 102.01, "PBEsol": 101.98}, "shifts": [{"from": "free SiF4's Si bonded to 4 F", "eV": {"r²SCAN": -4.96, "RPBE": -4.92, "PBEsol": -4.8}, "initial-state_part_in_r²SCAN_eV": -0.99, "final-state_part_in_r²SCAN_eV": -3.97}], "in_r²SCAN": {"bader_charge_without_and_with_the_hole_e": [2.48, 2.21], "species'_gain_of_bader_electrons_with_the_hole": 0.97, "correction_for_the_hole's_images_already_included_eV": -0.03}}, {"line": "F 1s", "atom": "F2", "which_is": "F in SiF4, bonded to Si, and to Al of the surface", "atoms_like_it_with_itself": 2, "bond_lengths_ang": {"Si": [1.93], "surface Al": [1.82]}, "height_over_the_clean_face's_outermost_heavy_atom_ang": 2.0, "binding_energy_eV": {"r²SCAN": 685.06, "RPBE": 684.98, "PBEsol": 685.09}, "shifts": [{"from": "free SiF4's F bonded to Si", "eV": {"r²SCAN": -4.68, "RPBE": -4.75, "PBEsol": -4.63}, "initial-state_part_in_r²SCAN_eV": -0.88, "final-state_part_in_r²SCAN_eV": -3.8}], "in_r²SCAN": {"bader_charge_without_and_with_the_hole_e": [-0.91, -0.13], "species'_gain_of_bader_electrons_with_the_hole": 0.48, "correction_for_the_hole's_images_already_included_eV": -0.03}}, {"line": "F 1s", "atom": "F3", "which_is": "F in SiF4, bonded to Si", "atoms_like_it_with_itself": 2, "bond_lengths_ang": {"Si": [1.59]}, "height_over_the_clean_face's_outermost_heavy_atom_ang": 2.9, "binding_energy_eV": {"r²SCAN": 685.74, "RPBE": 685.66, "PBEsol": 685.72}, "shifts": [{"from": "free SiF4's F bonded to Si", "eV": {"r²SCAN": -4.01, "RPBE": -4.07, "PBEsol": -3.99}, "initial-state_part_in_r²SCAN_eV": -1.32, "final-state_part_in_r²SCAN_eV": -2.69}], "in_r²SCAN": {"bader_charge_without_and_with_the_hole_e": [-0.84, -0.04], "species'_gain_of_bader_electrons_with_the_hole": 0.57, "correction_for_the_hole's_images_already_included_eV": -0.14}}, {"line": "Ni 2p3/2", "atom": "Ni4", "which_is": "surface Ni bonded to 6 Al and 4 Ni, and to Si of the species", "atoms_like_it_with_itself": 1, "bond_lengths_ang": {"Al": [2.38, 2.38, 2.49, 2.49, 2.53, 2.53], "Ni": [2.73, 2.73, 2.91, 2.92], "species Si": [2.2]}, "height_over_the_clean_face's_outermost_heavy_atom_ang": -0.2, "binding_energy_eV": {"r²SCAN": 853.36, "RPBE": 853.31, "PBEsol": 853.29}, "shifts": [{"from": "the substrate's own line", "eV": {"r²SCAN": 0.49, "RPBE": 0.44, "PBEsol": 0.42}, "initial-state_part_in_r²SCAN_eV": 0.39, "final-state_part_in_r²SCAN_eV": 0.1}], "in_r²SCAN": {"bader_charge_without_and_with_the_hole_e": [-1.96, -1.19], "correction_for_the_hole's_images_already_included_eV": 0.0}}, {"line": "Al 2p3/2", "atom": "Al5", "which_is": "surface Al bonded to 6 Ni and 2 Al, and to F of the species", "atoms_like_it_with_itself": 2, "bond_lengths_ang": {"Ni": [2.5, 2.5, 2.53, 2.56, 2.71, 2.72], "Al": [2.88, 2.9], "species F": [1.83]}, "height_over_the_clean_face's_outermost_heavy_atom_ang": 0.2, "binding_energy_eV": {"r²SCAN": 73.04, "RPBE": 73.07, "PBEsol": 73.04}, "shifts": [{"from": "the substrate's own line", "eV": {"r²SCAN": 0.62, "RPBE": 0.59, "PBEsol": 0.59}, "initial-state_part_in_r²SCAN_eV": 0.63, "final-state_part_in_r²SCAN_eV": -0.01}], "in_r²SCAN": {"bader_charge_without_and_with_the_hole_e": [1.82, 0.52], "correction_for_the_hole's_images_already_included_eV": 0.0}}], "agreement_of_the_functionals": {"shifts_whose_sign_they_agree_on": 5, "shifts_whose_sign_they_disagree_on": 0, "their_mean_span": "0.09 eV, or 3% of the shifts' mean size"}, "clean_face's_top_atoms'_binding_energies_in_r²SCAN_eV": ["Al bonded to 6 Ni and 4 Al, 0.0 Å deep: 72.25", "Ni bonded to 6 Al and 4 Ni, 0.2 Å deep: 852.50", "Al bonded to 8 Ni and 6 Al, 2.1 Å deep: 72.27", "Ni bonded to 8 Al and 6 Ni, 2.1 Å deep: 852.83"], "structure": {"about": "In Å, with z along the outward normal. The atoms with lines are numbered, and the rest of the species and the slab's nearest atoms follow.", "cell_ang": [[11.43, 0.0, 0.0], [-5.715, 8.082, 0.0], [0.0, 0.0, 20.0]], "atoms": ["Si1 0.00 0.00 0.00", "F2 -1.18 1.53 0.00", "F3 -1.02 -0.78 0.93", "Ni4 0.00 0.00 -2.20", "Al5 1.43 -2.03 -1.73", "F 1.17 -1.52 0.00", "F 1.01 0.79 0.93", "Al -1.44 2.03 -1.73", "Al -1.45 -0.01 -4.10", "Al 1.44 0.01 -4.10", "Al 1.45 2.02 -2.03", "Al -1.46 -2.02 -2.03", "Ni 0.00 -4.03 -2.19", "Ni 2.85 -4.04 -2.17", "Ni 2.91 0.00 -2.22", "Ni 0.03 -2.00 -4.05", "Ni 2.84 -2.01 -4.06", "Ni -0.04 2.00 -4.05", "Al 4.30 -2.04 -1.96", "Ni -2.92 0.00 -2.22", "Al 1.43 -4.04 -4.08", "Ni 5.71 -4.05 -2.19"]}, "run_times": ["the ground state of a slab in VASP, in PBEsol and then RPBE and then r²SCAN (69 atoms): 829 s on 16 vCPUs (AMD EPYC).", "a core hole of a slab in VASP, in PBEsol and then RPBE and then r²SCAN, 5 runs (69 atoms): 945 to 1,938 s each on 16 vCPUs (AMD EPYC)."]}